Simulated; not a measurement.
{"formula": "HgZn2Se3", "space_group": "Cc", "property": "point defect", "of": {"defect": "Tm on Hg's site"}, "method": {"name": "HSE06 supercell at one k-point, with the atoms held where r²SCAN+rVV10 left them after a search in PBEsol, and corrected for its size, with the 4f electrons of Tm held in the core, as many as Tm³⁺ has", "program": "VASP 6.6.1, with our DFT code for the band gap and the permittivities, and pydefect 0.10.1 for the correction", "known_error": "This sort of defect wasn't checked systematically, but donors' levels deeper than 0.1 eV were 0.3 eV from measured ones on average, and anion vacancies' 0.5 eV; any level at which the 4f shell of Tm gains or loses an electron is missing, and so is any charge that needs one."}, "notes": ["Charges from +1 to −1 were calculated, in a supercell of 48 atoms whose images lie 10.8 Å apart. There, at one mean-value k-point, away from Γ, VASP relaxed eleven defect structures with PBEsol, and then, with r²SCAN+rVV10, the best at each charge that the defect held. A relaxation stops, often at its first step in the second functional, once it is predicted to gain under 4 meV more in the first or 8 meV in the second, and that gain is counted. One that runs out of steps may have up to 50 meV left. The size correction (after Kumagai and Oba) uses a static permittivity of 12.6 to 13.4 by axis.", "Only the nearest neighbours are listed, so longer bonds may be left out.", "A shallow level's depth isn't the hybrid's own, since the model takes its mass and permittivity from the study in r²SCAN.", "The remaining notes are on the crystal's structure and ground state.", "Without spin–orbit coupling, a narrow gap in r²SCAN+rVV10 of a compound of Sb, Te, Hg or Tl can be too wide as well as too narrow.", "With spin–orbit coupling a gap in r²SCAN+rVV10 is usually too narrow, so it needn't be nearer the real one than the gap without."], "caution": "Some of these results are doubtful; see the notes after them.", "values": {"host_band_gap_eV": 1.44, "stable_charges": [1, 0], "transition_levels": [{"charges": "+1/0", "above_valence_band_eV": 1.44, "below_conduction_band_eV": 0.0, "kind": "shallow donor"}]}, "structure": {"cell": {"a": 7.094, "b": 12.335, "c": 7.073, "beta": 109.09}, "sites": [["Hg", "4a", 0, 0.0873, 0], ["Zn", "4a", 0.0025, 0.417, 0.0037], ["Zn", "4a", 0.0034, 0.2545, 0.5056], ["Se", "4a", 0.1055, 0.4184, 0.3698], ["Se", "4a", 0.1379, 0.2629, 0.8726], ["Se", "4a", 0.1405, 0.0947, 0.3961]], "relaxed_in": "r²SCAN+rVV10", "starting_structure": "a calculated one from the Alexandria database"}, "ground_state": {"method": "r²SCAN+rVV10", "program": "our DFT code", "energy_above_hull_meV_per_atom": 15, "magnetic_order": "none"}, "notes_on_the_results": {"notes": ["VASP then ran HSE06 on two of the defect's structures and on the perfect cell, with the atoms held. Those are the states that were stable in r²SCAN or might become so, and the hybrid hasn't tested any other charge. The valence-band top is the perfect cell's highest level, moved by r²SCAN's step from its k-point to the true top, and the gap of 1.4 eV is HSE06's by our DFT code. These values leave out spin–orbit coupling, which narrows the ground state's gap by 0.11 eV.", "As the Fermi level rises through the gap, the defect's charge goes from +1 to 0. (+1/0) is shallow: no deeper state of its electron was found, and a hydrogen-like model with a calculated band mass of 0.099 free-electron masses binds it by under 0.01 eV. No negative state was found to be stable in the gap.", "Counting from the valence-band top, the study from r²SCAN+rVV10's energies, in the same gap, has (+1/0) shallow, under 0.01 eV from the conduction-band bottom by a hydrogen-like model.", "At a charge of +1, it has 4 Se at 2.64 to 2.69 Å, where Hg had 4 Se at 2.65 Å.", "In HSE06 some of the charge is in a band at a charge of 0, so that state is left out.", "The 4f electrons of Tm are held in the core, so any band edge, level or trapping that they would bring is left out. At a charge of −1 the extra electrons spread widely from each of the search's usual starting structures that settled in PBEsol, whose conduction band lies too low. So four distorted starting structures were relaxed again at a k-point where that band lies 0.49 eV higher. The lowest structure that kept those electrons localised was relaxed in r²SCAN+rVV10 at the usual k-point, and kept them there too.", "These further numbers aren't settled. A state at a charge of 0 isn't counted, since some of the charge is in a band. If it is counted, then by HSE06's own states, at +1 and 0, (+1/0) lies 0.88 eV inside the conduction band. The energy of so spread an electron depends on the cell. At its one k-point, the perfect crystal's lowest empty level lies 1.10 eV above the conduction-band bottom, and the electron gains up to 0.11 eV by exchange with itself."]}, "run_times": {"this_property": ["Our DFT code, r²SCAN single point, 2 runs (12 atoms): 14 s (36 k-points) and 34 s (135 k-points) on 4 vCPUs (AMD EPYC).", "Our DFT code, r²SCAN single point with band energies (12 atoms, 100 k-points, bands at 150 k-points): 22 s on 16 vCPUs (AMD EPYC).", "Our DFT code, r²SCAN single point with band energies, 2 runs (12 atoms): 22 s (4×4×4 k-mesh, bands at 4 k-points) and 26 s (100 k-points, bands at 5 k-points) on 4 vCPUs (AMD EPYC).", "Our DFT code, HSE06 single point (12 atoms, 4×4×4 k-mesh): 2.6 min on 16 vCPUs (AMD EPYC).", "Our DFT code, r²SCAN DFPT Γ-point phonons, permittivity and Born charges with their ground state (12 atoms, 100 k-points, further k-points of its own for the field's response): 3.1 min on 16 vCPUs (AMD EPYC).", "pydefect, finite-size charge corrections, 12 runs: 2 to 3 s each on 4 vCPUs, summing to 25 s.", "Its runs, timed or not, include those on the perfect crystal, and the semilocal search for the defect's structures."]}}